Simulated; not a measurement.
{"formula": "BaCu3S3", "space_group": "Pm-3n", "property": "Bader charges", "method": {"name": "r²SCAN, with Bader's analysis of the density", "program": "our DFT code", "known_error": "In our tests on over 100 crystals, our DFT code's and VASP's mean charges of an element differed by 0.01 e in the median, and by about 0.3 e at most, in perchlorates, where our DFT code's match a calculation with all the electrons."}, "notes": ["A Bader charge is not an oxidation state: in a salt it's usually smaller, and in an alloy it also counts how the atoms share the space.", "Our own script averages the atoms' charges, and gives any maximum of the density on a bond between two like atoms of a non-metal or metalloid to those atoms.", "Electrons between the atoms, as in an electride, count as an atom's unless the density has a maximum there."], "structure": {"cell": {"a": 6.466}, "sites": [["Ba", "2a", 0, 0, 0], ["Cu", "6c", 0.25, 0, 0.5], ["S", "6d", 0.25, 0.5, 0]], "relaxed_in": "r²SCAN", "starting_structure": "a calculated one from the Alexandria database"}, "values": {"mean_charges_e": {"Ba": 1.52, "Cu": 0.46, "S": -0.96}, "mean_basin_volumes_Å3": {"Ba": 26.9, "Cu": 13.3, "S": 22.8}}, "ground_state": {"method": "r²SCAN", "program": "our DFT code", "energy_above_hull_meV_per_atom": 0, "magnetic_order": "none"}, "run_times": {"this_property": ["Our DFT code, r²SCAN single point with Bader charges (14 atoms, 500 k-points): 37 s on 4 vCPUs (AMD EPYC)."]}}